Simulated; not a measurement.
{"formula": "Mg2Ge", "space_group": "Fm-3m", "property": "infrared spectrum", "method": {"name": "r²SCAN, from the harmonic vibrations at Γ and the Born charges", "program": "dft", "known_error": "In our tests of r²SCAN on 200 measured infrared and Raman lines of 41 crystals, half of the frequencies were within 1.6% and nine in ten within 7%, soft ones worst, but no intensity was compared with a measurement."}, "notes": ["By symmetry, the optical modes are T2g, seen in Raman spectra alone; and T1u, seen in infrared spectra alone.", "The lines are at their harmonic, transverse frequencies. Stability away from Γ wasn't calculated. Intensities are areas, averaged over directions and for a mole of the formula as it's written. A relative one has the largest as 100, and is null where symmetry forbids the line. Only the main shares of the kinetic energy are given. A line with no motion named may still stretch bonds."], "caution": "The crystal's structure or ground state is in some doubt; see the notes after the results.", "values": {"infrared_active_lines": 1, "strongest_line_cm-1": 220, "its_intensity_km_per_mol": 1222, "total_intensity_km_per_mol": 1222, "highest_polar_longitudinal_frequency_cm-1": 270, "lines": [{"frequency_cm-1": 220, "symmetry": "T1u", "relative_intensity": 100, "raman_active": false, "kinetic_energy": "Mg 60%, Ge 40%", "motion": "stretches Mg–Ge"}, {"frequency_cm-1": 262, "symmetry": "T2g", "relative_intensity": null, "raman_active": true, "kinetic_energy": "Mg 100%"}]}, "structure": {"cell": {"a": 6.367}, "sites": [["Mg", "8c", 0.25, 0.25, 0.25], ["Ge", "4a", 0, 0, 0]], "relaxed_in": "r²SCAN", "starting_structure": "a measured one from the Crystallography Open Database"}, "ground_state": {"method": "r²SCAN", "program": "dft", "energy_above_hull_meV_per_atom": 0, "magnetic_order": "none"}, "notes_on_the_results": {"notes": ["The Born charges, as means over directions and each element's atoms, are 1.74 for Mg and −3.49 for Ge. A flat surface's strongest phonon polariton, at which the permittivity is −1, lies at 266 cm⁻¹.", "The remaining notes are on the crystal's structure and ground state.", "In r²SCAN, a gap as narrow as this crystal's is often half the real one, or less."]}, "run_times": {"this_property": ["r²SCAN DFPT Γ-point phonons, permittivity and Born charges with their ground state (3 atoms, 6×6×6 k-mesh, 8×8×8 k-mesh for the field's response in a reduced basis): 43 s on 4 vCPUs (Intel Xeon)."]}}